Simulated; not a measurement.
{"formula": "TbCoO3", "space_group": "Pnma", "property": "lattice thermal conductivity", "of": {"temperature_K": 300}, "method": {"name": "the phonons' Boltzmann equation with three-phonon, four-phonon and isotope scattering, and wave-like tunnelling between branches, on forces from r²SCAN+U", "program": "Our DFT code, phono3py 4.13 and FourPhonon 1.3, with our own scripts for the force constants", "known_error": "In our test of r²SCAN near 300 K on 44 crystals that are bonded in three dimensions, it lay typically 13% above single crystals' measured values and 50% above polycrystals', and one in ten was off by a factor of 2."}, "notes": ["The conductivity is a mean over directions, for the perfect lattice as it is at 0 K, whether or not that survives to this temperature.", "The force constants were fitted to the forces in 70 randomly displaced supercells, with Born charges found by perturbation theory in our DFT code with r²SCAN+U.", "The strongest bonds set the cubic forces' share, which says little of a loosely held atom.", "The carriers' medians are weighted by the heat that each mode carries, and that of the free path needn't be the product of the other two. These medians follow whichever modes still carry the heat, so more scattering can raise them.", "Branches are counted from the lowest at each wavevector.", "The phonons' mesh has 315 wavevectors, and a listed mode's share of the heat is that of all its equivalent wavevectors together. The modes nearest Γ also stand for the longer waves that the mesh misses, so their shares, and those of the lowest frequencies, depend on the mesh.", "Tunnelling between branches is in the conductivity, and is left out of the shares of the heat and of the medians.", "The 4f levels of Tb, which scatter phonons and hold heat in a real crystal, are left out.", "Wavevectors q are in the reciprocal axes of the conventional cell.", "Our tests of these vibrations against measurement had no crystal with a partly filled 4f shell in the core.", "The remaining notes are on the crystal's structure and ground state.", "Tb is calculated as trivalent, with its 4f electrons held in the core, so their moment and levels are left out. Its PAW file is pslibrary's, regenerated with an added f projector that was set by agreement with VASP.", "Tb's filled 4f level can really lie above the anions' bands, and narrow the gap greatly.", "In a compound of low-spin Fe, Co or Ni without moments, the gap in r²SCAN+U can be too wide as well as too narrow."], "caution": "The crystal's structure or ground state is in some doubt; see the notes after the results.", "values": {"conductivity_W_per_m_K": 10, "conductivity_by_axis_W_per_m_K": {"a": 9.5, "b": 10, "c": 10}, "isotopically_pure_conductivity_W_per_m_K": 10, "conductivity_in_100_nm_grains_W_per_m_K": 5.8, "conductivity_by_axis_within_one_100_nm_grain_W_per_m_K": {"a": 5.9, "b": 5.9, "c": 5.5}, "frequency_below_which_heat_is_carried_in_100_nm_grains_cm-1": {"50%": 85, "90%": 298}, "percent_of_heat_by_the_lowest_three_branches_in_100_nm_grains": 60, "lattice_thermal_diffusivity_mm2_per_s": 3.3, "isochoric_heat_capacity_MJ_per_m3_K": 3.02, "heat_carriers": {"median_free_path_nm": 75, "median_speed_km_per_s": 3.2, "median_lifetime_ps": 21, "percent_of_heat_capacity_that_carries_half_the_heat": 0.55}, "frequency_below_which_heat_is_carried_cm-1": {"50%": 70, "90%": 243}, "percent_of_heat_by_frequency_cm-1": {"0 to 50": 30, "50 to 100": 47, "100 to 150": 7, "150 to 200": 1, "200 to 250": 5, "250 to 300": 4, "300 to 350": 2, "over 350": 4}, "percent_of_heat_by_branch": {"1": 24, "2": 22, "3": 30, "4": 2, "5": 2, "6": 1, "7 to 60": 19}, "modes_that_carry_the_most_heat": [{"branch": 3, "at": "q = (0, 0, 1/9)", "equivalent_wavevectors": 2, "frequency_cm-1": 44, "speed_km_per_s": 5.9, "lifetime_ps": 98, "percent_of_heat": 6.5}, {"branch": 3, "at": "q = (0, 1/5, 0)", "equivalent_wavevectors": 2, "frequency_cm-1": 61, "speed_km_per_s": 6.3, "lifetime_ps": 39, "percent_of_heat": 4.2}, {"branch": 3, "at": "q = (1/7, 0, 1/9)", "equivalent_wavevectors": 4, "frequency_cm-1": 73, "speed_km_per_s": 5.7, "lifetime_ps": 26, "percent_of_heat": 3.5}, {"branch": 3, "at": "q = (1/7, 1/5, 1/9)", "equivalent_wavevectors": 8, "frequency_cm-1": 91, "speed_km_per_s": 5.1, "lifetime_ps": 18, "percent_of_heat": 3.4}, {"branch": 3, "at": "q = (1/7, 1/5, 0)", "equivalent_wavevectors": 4, "frequency_cm-1": 80, "speed_km_per_s": 5.5, "lifetime_ps": 24, "percent_of_heat": 3.2}, {"branch": 3, "at": "q = (0, 1/5, 1/9)", "equivalent_wavevectors": 4, "frequency_cm-1": 73, "speed_km_per_s": 5.8, "lifetime_ps": 21, "percent_of_heat": 2.9}, {"branch": 3, "at": "q = (1/7, 0, 0)", "equivalent_wavevectors": 2, "frequency_cm-1": 51, "speed_km_per_s": 5.3, "lifetime_ps": 34, "percent_of_heat": 2.5}, {"branch": 1, "at": "q = (0, 1/5, 1/9)", "equivalent_wavevectors": 4, "frequency_cm-1": 40, "speed_km_per_s": 3.2, "lifetime_ps": 55, "percent_of_heat": 2.4}], "heat_capacity_weighted_anharmonic_linewidth_percent_of_frequency": 1.4, "cubic_forces_at_classical_thermal_displacements_percent_of_harmonic": 14, "four_phonon_percent_of_heat_carrying_phonons_scattering": 4, "tunnelling_percent_of_conductivity": 4}, "structure": {"cell": {"a": 5.398, "b": 7.393, "c": 5.161}, "sites": [["Tb", "4c", 0.0655, 0.25, 0.4832], ["Co", "4a", 0, 0, 0], ["O", "4c", 0.4773, 0.25, 0.5923], ["O", "8d", 0.202, 0.5472, 0.6979]], "relaxed_in": "r²SCAN+U (U = 2.3 eV on Co)", "starting_structure": "a measured one from the Crystallography Open Database"}, "ground_state": {"method": "r²SCAN+U", "program": "our DFT code", "energy_above_hull_meV_per_atom": 0, "magnetic_order_without_4f_moments": "none"}, "notes_on_the_results": {"notes": ["The conductivity would be 5% higher without four-phonon scattering, and unchanged in the relaxation-time approximation.", "Our own correction for the longest sound waves, which phono3py's mesh samples poorly, gives 17% of the conductivity.", "The grains' walls are taken to scatter every phonon. The conductivity in grains includes 0.35 W/(m K) of tunnelling, which was calculated again with the walls' scattering added to the modes' widths. The values by axis within one grain include tunnelling.", "Tunnelling isn't calculated again for the mean values without four-phonon scattering and with one isotope of each element, but is held at 0.35 W/(m K).", "By the fitted force constants, the lowest optical mode at Γ is 101 cm⁻¹, moving the atoms mostly along b, with 89% of its kinetic energy on Tb; and the lowest mode of the waves that double the cell, at q = (0, 1/2, 0), is 73 cm⁻¹, moving the atoms mostly along c, with 72% of its kinetic energy on Tb, 15% on Co and 13% on O. A mode can be low because its atoms are heavy, so these shares needn't show which atom is held most loosely.", "A separate calculation of its harmonic spectrum, by frozen waves, found no imaginary mode at its own wavevectors.", "The remaining notes are on the crystal's structure and ground state.", "Learned potentials relaxed some other structures of this formula and put them higher, and DFT didn't calculate them, so one may still be lower."]}, "run_times": {"this_property": ["Drawing of randomly displaced supercells: 2 s on 4 vCPUs (AMD EPYC).", "Our DFT code, r²SCAN+U single point, 74 runs: from 13 s (60 atoms, 12 k-points) to 64 s (100 atoms, 18 k-points) on 16 vCPUs (AMD EPYC), summing to 30 min.", "Our DFT code, r²SCAN+U DFPT permittivity and Born charges with their ground state (20 atoms, 72 k-points, 288-point k-mesh for the field's response in a reduced basis): 3.1 min on 16 vCPUs (AMD EPYC).", "phono3py and FourPhonon, phonon Boltzmann transport with three-phonon scattering and randomly sampled four-phonon processes, after a fit of force constants to given forces (20 atoms, 315 three-phonon q-points): 4.5 min on 16 vCPUs (AMD EPYC).", "Together these used 10 vCPU-hours."]}}